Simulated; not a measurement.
{"formula": "NaBr", "space_group": "Fm-3m", "property": "the optical frequencies, with the atoms that move in each", "method": {"name": "lattice dynamics at Γ, starting from the crystal as relaxed in r²SCAN+D3", "program": "our DFT code", "run_in": "r²SCAN+D3", "as_run": ["Our DFT code calculated the vibrations at Γ by perturbation theory in r²SCAN+D3, for the relaxed crystal."], "in_general": "The harmonic frequencies at the zone centre of the primitive cell are calculated in the ground state's own method and magnetic order, for a metal or an insulator. They leave out the longitudinal shift, anharmonicity and the rest of the zone, so they can't show that a crystal is stable. Against 15 or more crystals' measurements, r²SCAN's and HSE06's highest frequency was typically 2 or 3% off, more if soft. Our DFT code gives the force constants, or VASP the forces on displaced atoms, from which our own scripts take them. The scripts impose the crystal's symmetry and the acoustic sum rule, and find the modes."}, "notes": ["Our DFT code calculated the vibrations at Γ by perturbation theory in r²SCAN+D3, for the relaxed crystal."], "structure": {"cell": {"a": 5.887}, "sites": [["Na", "4a", 0, 0, 0], ["Br", "4b", 0.5, 0.5, 0.5]], "relaxed_in": "r²SCAN+D3", "starting_structure": "a measured one from the Crystallography Open Database"}, "values": {"lowest_optical_vibration_at_Γ_in_cm⁻¹": 150, "highest_vibration_at_Γ_without_the_longitudinal_shift_in_cm⁻¹": 150}, "notes_on_the_results": {"notes": ["Optical vibrations at Γ in cm⁻¹: 150 (×3). Its kinetic energy is 78% Na and 22% Br. In a polar crystal these are the transverse frequencies.", "Each element's frequency in cm⁻¹, if one of its atoms moved in every primitive cell, all in step, with the other atoms held, as a root mean square over sites and directions: Na 132 and Br 71. The root mean square of all the frequencies at Γ, with the three acoustic ones as zero, is 106 cm⁻¹."]}, "run_times": {"this_calculation": ["Our DFT code, r²SCAN+D3 DFPT Γ-point phonons with their ground state (2 atoms, 6×6×6 k-mesh): 5 s on 4 vCPUs (Intel Xeon)."]}}